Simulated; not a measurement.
{"formula": "Ni4Al11", "space_group": "P-1", "property": "electric field gradients and quadrupole couplings", "method": {"name": "r²SCAN", "program": "our DFT code", "known_error": "In our tests on 74 crystals, 83 quadrupole couplings of various elements lay typically 10% from the measured ones, and within 25% four times in five, though small ones can be far off."}, "notes": ["The gradients are for atoms at rest. Vzz is the tensor's principal value of largest size. A coupling is the size of eQVzz/h, for the isotope's tabulated quadrupole moment Q (Stone, IAEA, INDC(NDS)-0833, 2021). A site's number counts its element's sites in the structure's order."], "caution": "Some of these results are doubtful; see the notes after them.", "values": {"sites": {"Ni1": {"Vzz_1e21_V_per_m2": 1.21, "asymmetry": 0.37, "isotope": "61Ni", "quadrupole_coupling_size_MHz": 4.75, "highest_NQR_line_MHz": 2.43}, "Ni2": {"Vzz_1e21_V_per_m2": -0.86, "asymmetry": 0.45, "isotope": "61Ni", "quadrupole_coupling_size_MHz": 3.37, "highest_NQR_line_MHz": 1.74}, "Al1": {"Vzz_1e21_V_per_m2": -2.05, "asymmetry": 0.98, "isotope": "27Al", "quadrupole_coupling_size_MHz": 7.25, "highest_NQR_line_MHz": 1.92}, "Al2": {"Vzz_1e21_V_per_m2": -1.9, "asymmetry": 0.8, "Vzz_axis": "at 21° to its shortest bond (to Ni)", "isotope": "27Al", "quadrupole_coupling_size_MHz": 6.72, "highest_NQR_line_MHz": 1.84}, "Al3": {"Vzz_1e21_V_per_m2": -2.71, "asymmetry": 0.37, "Vzz_axis": "towards a neighbouring Ni", "isotope": "27Al", "quadrupole_coupling_size_MHz": 9.59, "highest_NQR_line_MHz": 2.81}, "Al4": {"Vzz_1e21_V_per_m2": 1.44, "asymmetry": 0.93, "Vzz_axis": "at 89° to its shortest bond (to Ni)", "isotope": "27Al", "quadrupole_coupling_size_MHz": 5.09, "highest_NQR_line_MHz": 1.36}, "Al5": {"Vzz_1e21_V_per_m2": 2.25, "asymmetry": 0.33, "Vzz_axis": "at 73° to its shortest bond (to Ni)", "isotope": "27Al", "quadrupole_coupling_size_MHz": 7.96, "highest_NQR_line_MHz": 2.34}, "Al6": {"Vzz_1e21_V_per_m2": -1.48, "asymmetry": 0.52, "Vzz_axis": "at 29° to its shortest bond (to Ni)", "isotope": "27Al", "quadrupole_coupling_size_MHz": 5.24, "highest_NQR_line_MHz": 1.5}}}, "structure": {"cell": {"a": 4.799, "b": 4.903, "c": 9.277, "alpha": 84.73, "beta": 75.23, "gamma": 78.88}, "sites": [["Ni", "2i", 0.1923, 0.599, 0.366], ["Ni", "2i", 0.3841, 0.6906, 0.8539], ["Al", "1a", 0, 0, 0], ["Al", "2i", 0.1164, 0.4475, 0.1223], ["Al", "2i", 0.1279, 0.0405, 0.7158], ["Al", "2i", 0.2796, 0.0907, 0.4132], ["Al", "2i", 0.2925, 0.5327, 0.6178], ["Al", "2i", 0.4735, 0.8276, 0.1323]], "relaxed_in": "r²SCAN", "starting_structure": "a guess, made by putting other elements into another crystal's structure, and relaxing or resizing it with learned potentials"}, "ground_state": {"method": "r²SCAN", "program": "our DFT code", "energy_above_hull_meV_per_atom": 83, "magnetic_order": "none"}, "notes_on_the_results": {"notes": ["By Löwdin's projections, Al1's p orbital along the axis of Vzz holds 0.83 electrons, and the two across it 0.75 each on average; Al3's p orbital along the axis of Vzz holds 0.87 electrons, and the two across it 0.73 each on average; Al5's p orbital along the axis of Vzz holds 0.66 electrons, and the two across it 0.82 each on average. These counts move charge from anions to cations, so they compare only between sites with like neighbours, and to about 0.03 electron. In our tests an imbalance of under 0.2 electron followed the gradient poorly.", "The gradient at Ni1 and Ni2 is less sure than the known error says. In our repeats of gradients over 0.3 × 10²¹ V/m² that passed our other checks, our DFT code's and VASP's sizes differed by over a quarter at 17 of 48 sites of Ni and 12 of 44 of Ir, against 4% of all others.", "At Ni1 and Ni2, a coarser mesh of k-points may change the gradient by up to a quarter, or by 0.04 × 10²¹ V/m² where it is small.", "Where the asymmetry is near 1, Vzz's sign and axis say little."]}, "run_times": {"this_property": ["Our DFT code, r²SCAN single point with electric field gradients, 2 runs (15 atoms): 16 s (440 k-points) and 37 s (980 k-points) on 16 vCPUs (AMD EPYC).", "Our DFT code, r²SCAN single point (15 atoms, 480 k-points): 26 s on 16 vCPUs (AMD EPYC).", "Together these used 21 vCPU-minutes."]}}